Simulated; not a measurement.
{"formula": "MgZn2O3", "space_group": "Imm2", "property": "point defect", "of": {"defect": "Cr on Mg's site"}, "method": {"name": "HSE06 supercell at one k-point, with the atoms held where r²SCAN left them after a search in PBEsol, and corrected for its size", "program": "VASP 6.6.1, with our DFT code for the band gap and the permittivities, and pydefect 0.10.1 for the correction", "known_error": "Twelve levels of V to Ni in five semiconductors, none an oxide or halide, lay 0.2 eV too near the valence band on average and up to 0.75."}, "notes": ["Charges from +4 to 0 were calculated, in a supercell of 54 atoms whose images lie 9.6 Å apart. There, at one mean-value k-point, away from Γ, VASP relaxed 33 defect structures with PBEsol, and then, with r²SCAN, the best at each charge that the defect held. A relaxation stops, often at its first step in the second functional, once it is predicted to gain under 4 meV more in the first or 8 meV in the second, and that gain is counted. One that runs out of steps may have up to 50 meV left. The size correction (after Kumagai and Oba) uses a static permittivity of 7.5 to 7.8 by axis.", "VASP then ran HSE06 on five of the defect's structures and on the perfect cell, with the atoms held. Those are the states that were stable in r²SCAN or might become so, with any other spin that lay lowest in PBEsol but that neither of the two could hold, and the hybrid hasn't tested any other charge. The valence-band top is the perfect cell's highest level, moved by r²SCAN's step from its k-point to the true top, and the gap of 3.2 eV is HSE06's by our DFT code.", "Only the nearest neighbours are listed, so longer bonds may be left out.", "The remaining notes are on the crystal's structure and ground state.", "The gap of an oxide of Zn, Cd, In or tetravalent Sn in r²SCAN is often half the real one."], "caution": "Some of these results are doubtful; see the notes after them.", "values": {"host_band_gap_eV": 3.21, "stable_charges": [2, 1, 0], "further_charges_may_be_stable": true, "transition_levels": [{"charges": "+2/+1", "above_valence_band_eV": 1.57, "below_conduction_band_eV": 1.63}, {"charges": "+1/0", "above_valence_band_eV": 3.03, "below_conduction_band_eV": 0.18}]}, "structure": {"cell": {"a": 3.231, "b": 9.662, "c": 4.536}, "sites": [["Mg", "2a", 0, 0, 0], ["Zn", "4d", 0, 0.3333, 0.9961], ["O", "2b", 0, 0.5, 0.7443], ["O", "4d", 0, 0.1656, 0.7481]], "relaxed_in": "r²SCAN", "starting_structure": "a calculated one from the Alexandria database"}, "ground_state": {"method": "r²SCAN", "program": "our DFT code", "energy_above_hull_meV_per_atom": 47, "magnetic_order": "none"}, "notes_on_the_results": {"notes": ["As the Fermi level rises through the gap, the defect's charge goes from +2 to +1, then 0. (+2/+1) lies 1.57 eV above the valence-band top and 1.63 eV below the conduction-band bottom. (+1/0) lies 3.03 eV above the valence-band top and 0.18 eV below the conduction-band bottom. No negative state was found to be stable in the gap.", "Counting from the valence-band top, the study from r²SCAN's energies, in the same gap, has (+2/+1) at 1.89 eV; (+1/0) at 3.19 eV.", "At a charge of +2, with two unpaired electrons and 97% of the atoms' spin on one Cr, it has 4 O at 1.80 Å, where Mg had 4 O at 1.96 Å. At a charge of +1, with three unpaired electrons and 97% of the atoms' spin on one Cr, it has 4 O at 1.90 to 1.94 Å, where Mg had 4 O at 1.96 Å. At a charge of 0, with four unpaired electrons and 96% of the atoms' spin on one Cr, it has 4 O at 1.95 to 2.09 Å, where Mg had 4 O at 1.96 Å.", "In HSE06 some of the charge is in a band at a charge of +4, so that state is left out.", "At a charge of +2 and 0 at least one starting structure didn't settle, or rearranged the whole cell, and is left out. Where Cr has a partly filled d or f shell, its levels are less sure, since its structures and spins come from semilocal functionals, and a hybrid too can misplace such a shell. No run was made at a negative charge, since the search stops where PBEsol shows no level of the defect's own for more electrons, so such a state isn't ruled out.", "HSE06 often makes so wide a gap too narrow, by a few tenths of an eV or, in the widest, by over 2 eV, so levels may lie further from one edge or both than is given, and one just inside the true gap may be missed."]}, "run_times": {"this_property": ["Our DFT code, r²SCAN single point (6 atoms, 128 k-points): 6 s on 4 vCPUs (AMD EPYC).", "Our DFT code, HSE06 single point with band energies (6 atoms, 135 k-points, bands at 1 k-point): 20 s on 16 vCPUs (AMD EPYC).", "Our DFT code, r²SCAN single point with band energies (6 atoms, 243 k-points, bands at 4 k-points): 9 s on 4 vCPUs (AMD EPYC).", "Our DFT code, r²SCAN DFPT Γ-point phonons, permittivity and Born charges with their ground state (6 atoms, 192 k-points, further k-points of its own for the field's response): 48 s on 4 vCPUs (Intel Xeon 6975P-C).", "pydefect, finite-size charge corrections, 29 runs: 2 to 3 s each on 4 vCPUs, summing to 66 s.", "Its runs, timed or not, include those on the perfect crystal, and the semilocal search for the defect's structures."]}}